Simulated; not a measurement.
{"formula": "Cs2Rb3TlCl6", "space_group": "C2/m", "property": "band gap", "method": {"name": "HSE06, without phonons or spin–orbit coupling, but for the values that name the coupling", "program": "dft", "known_error": "In our tests on ten halides of Tl or Pb, HSE06 without spin–orbit coupling missed the measured gap by 0.3 eV on average, either way."}, "notes": ["HSE06's band edges were sought on its k-mesh, at points where the ground state's bands lie at or near their edges, and where its own levels pointed to a narrower gap. So a place that symmetry doesn't fix is usually taken from those bands, and is only rough.", "The change that spin–orbit coupling makes to the gap is from HSE06 made self-consistent with it.", "In our tests on five halides of Tl or Pb, HSE06's gap with the coupling was 0.4 to 1.0 eV narrower than the measured one.", "Coordinates of k are in the reciprocal axes of the conventional cell."], "structure": {"cell": {"a": 20.499, "b": 4.682, "c": 9.428, "beta": 103.76}, "sites": [["Cs", "4i", 0.3349, 0, 0.1694], ["Rb", "2a", 0, 0, 0], ["Rb", "4i", 0.3327, 0, 0.6639], ["Tl", "2c", 0, 0, 0.5], ["Cl", "4i", 0.1628, 0, 0.094], ["Cl", "4i", 0.164, 0, 0.5703], ["Cl", "4i", 0.4954, 0, 0.7425]], "relaxed_in": "r²SCAN+rVV10", "starting_structure": "a calculated one from the Alexandria database"}, "values": {"band_gap_eV": 5.22, "gap_type": "indirect", "valence_top_at": "near k = (0.96, 0.26, −0.02)", "conduction_bottom_at": "zone-boundary point k = (0, 0, 0.5)", "least_direct_gap_eV": 5.28, "least_direct_gap_at": "zone-boundary point k = (0, 0, 0.5)", "band_gap_with_spin_orbit_eV": 4.96, "least_direct_gap_with_spin_orbit_eV": 4.99}, "ground_state": {"method": "r²SCAN+rVV10", "program": "dft", "energy_above_hull_meV_per_atom": 30, "band_gap_eV": 4.57, "band_gap_with_spin_orbit_eV": 4.29, "magnetic_order": "none"}, "run_times": {"this_property": ["HSE06 single point with band energies, 2 runs (12 atoms): 11 s (15 k-points, bands at 10 k-points) and 17 s (10 k-points, bands at 3 k-points) on 16 vCPUs.", "HSE06+SOC single point with band energies (12 atoms, 10 k-points, bands at 3 k-points): 45 s on 16 vCPUs (AMD EPYC).", "Together these used 19 vCPU-minutes."]}}